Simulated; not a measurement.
{"formula": "Pb4V2O4(Se2O5)(SeO3)4", "space_group": "Fdd2", "property": "relaxed structure and ground state", "method": {"name": "LDA", "program": "dft", "in_general": "The crystal is relaxed with density functional theory in a plane-wave PAW code, using LDA, the local density approximation, with spin. DFT starts from a learned potential's guess (PET-MAD or PET-OMat) where that lies near the starting structure, and from the starting structure too where the guess goes far. A few collinear magnetic orders are tried wherever a moment survives, and the relaxation keeps the starting symmetry unless such an order lowers it. All this is at 0 K, for perfectly ordered crystals, without zero-point energy, spin–orbit coupling, a Hubbard U or long-range dispersion forces.", "caveats": ["Spin–orbit coupling, which is left out, may narrow this gap. In our tests on 186 insulators with lead, pooled over methods from PBE and r²SCAN to hybrids and G₀W₀, it took 0.3 eV off the gap in the median, and up to 1.4.", "Its PAW files were made for PBE, and in tests two programs' LDA formation energies typically differed by 0.01 eV per atom, and by 0.02 in oxides."]}, "structure": {"cell": {"a": 12.063, "b": 24.203, "c": 12.659}, "sites": [["Pb", "16b", 0.1079, 0.2134, 0], ["Pb", "16b", 0.1203, 0.1315, 0.7261], ["V", "16b", 0.1095, 0.1326, 0.2593], ["Se", "16b", 0.1007, 0.0571, 0.9683], ["Se", "16b", 0.1076, 0.4533, 0.728], ["Se", "16b", 0.1195, 0.0322, 0.5029], ["O", "8a", 0, 0, 0.4389], ["O", "16b", 0.0164, 0.4281, 0.5428], ["O", "16b", 0.0262, 0.406, 0.7953], ["O", "16b", 0.0459, 0.2132, 0.5706], ["O", "16b", 0.0492, 0.0552, 0.8433], ["O", "16b", 0.0563, 0.0589, 0.6107], ["O", "16b", 0.0607, 0.1702, 0.163], ["O", "16b", 0.0637, 0.2275, 0.8028], ["O", "16b", 0.0677, 0.1575, 0.4002], ["O", "16b", 0.0718, 0.3297, 0.4609], ["O", "16b", 0.0827, 0.369, 0.2123]], "relaxed_in": "LDA", "starting_structure": "a measured one from the Crystallography Open Database", "before_relaxation": {"space_group": "Fdd2", "cell": {"a": 12.215, "b": 25.029, "c": 13.015}, "sites": [["Pb", "16b", 0.1076, 0.2117, 0], ["Pb", "16b", 0.1216, 0.1295, 0.722], ["V", "16b", 0.1074, 0.1321, 0.2568], ["Se", "16b", 0.0979, 0.0598, 0.9608], ["Se", "16b", 0.1096, 0.4501, 0.7256], ["Se", "16b", 0.118, 0.0287, 0.5089], ["O", "8a", 0, 0, 0.4459], ["O", "16b", 0.0154, 0.427, 0.5333], ["O", "16b", 0.0303, 0.4059, 0.7921], ["O", "16b", 0.0435, 0.2107, 0.5601], ["O", "16b", 0.0477, 0.0562, 0.8403], ["O", "16b", 0.0582, 0.0557, 0.6135], ["O", "16b", 0.0593, 0.1678, 0.1602], ["O", "16b", 0.0693, 0.2258, 0.8046], ["O", "16b", 0.0697, 0.1571, 0.3961], ["O", "16b", 0.0772, 0.3317, 0.4604], ["O", "16b", 0.0874, 0.3697, 0.2046]]}}, "values": {"volume_Å3_per_atom": 14.0, "density_g_per_cm3": 6.26, "formation_energy_eV_per_atom": -1.496, "band_gap_eV": 2.14, "least_direct_gap_eV": 2.17, "magnetic_order": "none"}, "measured": ["Measured at an unlisted temperature: a = 12.215 Å, b = 25.029 Å and c = 13.015 Å (Yeon et al., Inorganic Chemistry, 2011; COD 4327891). The relaxed volume is 7.1% smaller. In the measured cell, the relaxed fractional coordinates put every atom within 0.15 Å of its measured place."], "notes_on_the_results": {"notes": ["Relaxed Pb₄V₂O₄(Se₂O₅)(SeO₃)₄: space group Fdd2, 66 atoms in the primitive cell, 14.00 Å³ per atom, 6.26 g/cm³", "Neighbours: Pb1 has 7 O at 2.38 to 2.76 Å [2 more O at 3.02 to 3.09 Å]. Pb2 has 7 O at 2.41 to 2.93 Å [1 more O at 3.06 Å]. V has 5 O (2 at 1.63 to 1.64 and 3 at 1.91 to 1.95 Å, the nearest two 110° apart). Se1, Se2 and Se3 have 3 O at 1.67 to 1.83 Å [SeO₃ trigonal pyramid]. O1 has 2 Se at 1.83 Å (127° apart). O2 has 1 Se at 1.74 Å and 1 V at 1.91 Å (Se–O–V 130°). O3 and O9 have 1 Se at 1.73 to 1.74 Å, 1 V at 1.94 to 1.95 Å (Se–O–V 126 to 133°) and 1 Pb at 2.67 to 2.74 Å. O4 has 1 Se at 1.67 Å and 2 Pb at 2.72 and 2.93 Å. O5 has 1 Se at 1.70 Å and 3 Pb (1 at 2.52, 1 at 2.63 and 1 at 2.76 Å). O6 has 1 Se at 1.69 Å and 1 Pb at 2.41 Å (Se–O–Pb 129°). O7 and O10 have 1 V at 1.63 to 1.64 Å and 1 Pb at 2.38 to 2.46 Å (V–O–Pb 134 to 144°). O8 and O11 have 1 Se at 1.67 to 1.70 Å and 2 Pb at 2.44 to 2.61 Å. The shortest Pb–V distance is 3.79 Å and Pb–Pb 3.86 Å.", "DFT ends in this structure both from the starting structure and from a learned potential's guess.", "Formation energy: −1.496 eV per atom, from fcc Pb (space group Fm-3m), bcc V (space group Im-3m), trigonal Se (space group P3_121) and O₂ molecules.", "Magnetism: no moments survive from a start with parallel spins.", "Band gap (LDA): 2.14 eV, indirect, from Γ to a point near k = (0.6, 0, 0). The least direct gap is 2.17 eV, at a point near k = (0.27, 0, 0). Spin–orbit coupling, which is left out, may narrow this gap. In our tests on 186 insulators with lead, pooled over methods from PBE and r²SCAN to hybrids and G₀W₀, it took 0.3 eV off the gap in the median, and up to 1.4. Here k is in the reciprocal axes of the conventional cell."]}, "run_times": {"this_calculation": ["The learned potential PET-OMat, first guess at the structure, which DFT may not use (66 atoms): 19 s on 4 vCPUs (Intel Xeon).", "LDA single point, 3 runs (66 atoms): from 31 s (45 k-points) to 33 s (9 k-points, spin-polarised) on 16 vCPUs (AMD EPYC), summing to 96 s.", "LDA relaxation, 2 runs (66 atoms, 9 k-points): 41 s (9 steps) and 45 s (10 steps) on 16 vCPUs (Intel Xeon).", "LDA single point with band energies, 3 runs (66 atoms, 12 k-points): from 25 s (bands at 9 k-points) to 51 s (bands at 42 k-points) on 16 vCPUs (AMD EPYC), summing to 1.7 min.", "Together these used 78 vCPU-minutes."]}}